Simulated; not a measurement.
{"material": "amorphous Ga₀.₉Zn₀.₁O₁.₄₅ on InGaAs₂", "family": "amorphous insulators on silicon, germanium and other cubic channels", "design": {"channel": "InGaAs2", "host": "Ga", "guest": "Zn", "share": 0.1, "nitrogen": 0}, "what": "band alignment of amorphous Ga₀.₉Zn₀.₁O₁.₄₅ and InGaAs₂(001), as the mean of 10 stacks", "method": "A stack is periodic, with two abrupt interfaces on InGaAs₂(001), and has no native oxide, interlayer, hydrogen or fixed charge. Both of the channel's faces end in Ga and In. The insulator has just enough extra anions to take the electrons of the faces' cut bonds. The channel is an unstrained, ordered cell of eight atoms, and not a random alloy. The insulator was melted and quenched between the faces by the learned potential PET-MAD, with every mass set to 25 u, under restraints that keep the channel whole, its back bonds free of anions, the anions apart and the film unpolarised. Then r²SCAN relaxed it for up to about eight steps at one k-point, with the channel's inner planes held, and lined up the two sides by the potentials at their atoms. The insulator's edges are medians over 6 cells of the glass alone, which PET-MAD quenched and r²SCAN relaxed. They are from PBE0 with 1/ε∞ of exact exchange, in one snapshot of PET-MAD's zero-point and 300 K vibrations. The channel's edges are HSE06's at r²SCAN's lattice, with the valence edge raised as spin–orbit coupling raises r²SCAN's. The code is our DFT code, but for the channel's lattice and spin–orbit shift and the glass's ε∞, which are VASP's. The optical permittivity is from r²SCAN in VASP.", "check_against_measurements": {"summary": "This method failed its check, against internal photoemission from one group on 12 channels and photoemission from seven groups on silicon. Between channels, a change in the insulator's conduction edge over the channel's valence edge was 0.68 eV off (root mean square), where 0.5 was allowed and predicting no change gives 0.70. A change of insulator was 0.69 eV off for electrons, against 0.64, and 0.87 for holes, against 0.92. Without silica, both were about twice as far off as predicting no change. Against internal photoemission, the conduction edges of insulators other than silica lay 0.5 eV too low on silicon, on average, and 0.5 eV too high on germanium. Barriers for holes were 0.7 eV too high on average, and Al₂O₃'s and HfO₂'s on silicon 0.9 to 2.3 eV too high. Nine of the alloy channels weren't compared, SiGe among them. The channel's gap, which the barrier for electrons subtracts, is unchecked, as are the density, the permittivity and the bonds.", "properties": {}}, "caveats": ["The potential feels no long-range field, and it sets where the ions near the interface end up, and so the interface's dipole. Melting eight pairs again in r²SCAN moved their mean barriers by up to 0.7 eV, and the standard errors leave that out.", "A stack has a gap if r²SCAN gives it over 0.3 eV at its one k-point. The others are averaged in, and the mean is unsound if they are the majority.", "By our own rule, a cell is partly crystallised if its cations' strongest Bragg peak is over half a perfect crystal's. Glassy ones have 0.15 to 0.4 of it, and some lie between.", "The hybrid's gaps of these glasses can miss those of real films by about 2 eV either way. Silica's is 9.9 eV against a measured 8.9 (Afanas'ev and Stesmans, 2000)."], "percent_of_stacks_with_a_gap": 100.0, "channel_gap_ev": 0.52, "values": {"electron_barrier_ev": 0.676, "hole_barrier_ev": 3.341, "insulator_gap_ev": 4.538, "density_g_cm3": 5.151, "optical_permittivity": 3.522}, "standard_errors_of_sampling": {"electron_barrier_ev": 0.061, "hole_barrier_ev": 0.065, "insulator_gap_ev": 0.032, "density_g_cm3": 0.034, "optical_permittivity": 0.019}, "standard_deviation_between_stacks_ev": 0.174, "with_the_glass_edges_from": {"r2scan": {"electron_barrier_ev": -0.047, "hole_barrier_ev": 1.976}, "hse06": {"electron_barrier_ev": 0.303, "hole_barrier_ev": 2.78}, "dielectric_dependent_pbe0_at_rest": {"electron_barrier_ev": 0.751, "hole_barrier_ev": 3.438}}, "partly_crystallised_but_counted_with_the_rest": {"stacks": "0 of 10", "cells_of_the_glass": "0 of 6"}, "definitions": "The barrier for holes is the channel's valence edge less the insulator's, and that for electrons is the insulator's conduction edge less the channel's. By our own rule, the glass's valence edge passes over one filled level for every 20 anions, which in oxides usually puts it 0.2 to 0.7 eV under the highest, and with nitrogen can put it further. Its conduction edge passes over up to as many empty levels that are spread over fewer than ten atoms.", "run_times": ["r²SCAN and HSE06 on the channel's crystal in our DFT code (8 atoms): 279 s on 16 vCPUs (AMD EPYC).", "melt, quench and vibrations of the glass with PET-MAD, 6 runs (125 atoms): 3,439 to 6,053 s each on 4 vCPUs (AMD EPYC).", "r²SCAN relaxation of the glass in our DFT code, 6 runs (125 atoms): 181 to 2,548 s each on 16 vCPUs (AMD EPYC, Intel Xeon).", "levels of the glass in our DFT code, once with HSE06 and twice with dielectric-dependent PBE0, 6 runs (125 atoms): 420 to 865 s each on 16 vCPUs (AMD EPYC, Intel Xeon).", "melt and quench of the insulator on the channel with PET-MAD, 10 runs (274 atoms): 1,322 to 1,615 s each on 16 vCPUs (AMD EPYC).", "r²SCAN relaxation of the stack in our DFT code, 10 runs (274 atoms): 302 to 954 s each on 16 vCPUs (AMD EPYC, Intel Xeon)."]}